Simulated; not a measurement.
{"formula": "Ag4GaAl", "space_group": "P-1", "property": "electric field gradients and quadrupole couplings", "method": {"name": "r²SCAN", "program": "dft", "known_error": "In our tests on 74 crystals, 83 quadrupole couplings of various elements lay typically 10% from the measured ones, and within 25% four times in five, though small ones can be far off."}, "notes": ["The gradients are for atoms at rest. Vzz is the tensor's principal value of largest size. A coupling is the size of eQVzz/h, for the isotope's tabulated quadrupole moment Q (Stone, IAEA, INDC(NDS)-0833, 2021). A site's number counts its element's sites in the structure's order."], "caution": "Some of these results are doubtful; see the notes after them.", "structure": {"cell": {"a": 5.76, "b": 6.3, "c": 6.461, "alpha": 72.17, "beta": 64.46, "gamma": 76.93}, "sites": [["Ag", "2i", 0.0628, 0.156, 0.0849], ["Ag", "2i", 0.132, 0.5096, 0.2437], ["Ag", "2i", 0.2902, 0.157, 0.5802], ["Ag", "2i", 0.3697, 0.51, 0.7502], ["Ga", "2i", 0.2183, 0.8247, 0.4123], ["Al", "2i", 0.4578, 0.8339, 0.914]], "relaxed_in": "r²SCAN", "starting_structure": "a calculated one from the Alexandria database"}, "values": {"sites": {"Ag1": {"Vzz_1e21_V_per_m2": 1.26, "asymmetry": 0.54}, "Ag2": {"Vzz_1e21_V_per_m2": -2.54, "asymmetry": 0.61}, "Ag3": {"Vzz_1e21_V_per_m2": 1.47, "asymmetry": 0.77}, "Ag4": {"Vzz_1e21_V_per_m2": -2.55, "asymmetry": 0.5}, "Ga": {"Vzz_1e21_V_per_m2": 2.34, "asymmetry": 0.15, "isotope": "69Ga", "quadrupole_coupling_size_MHz": 9.67, "highest_NQR_line_MHz": 4.85}, "Al": {"Vzz_1e21_V_per_m2": 0.51, "asymmetry": 0.71, "Vzz_axis": "at 80° to its shortest bond (to Ag)", "isotope": "27Al", "quadrupole_coupling_size_MHz": 1.81, "highest_NQR_line_MHz": 0.501}}}, "ground_state": {"method": "r²SCAN", "program": "dft", "energy_above_hull_meV_per_atom": 48, "magnetic_order": "none"}, "notes_on_the_results": {"notes": ["At Al, a coarser mesh of k-points changes the gradient by 12%.", "By Löwdin's projections, Al's p orbital along the axis of Vzz holds 0.78 electrons, and the two across it 0.87 each on average. These counts move charge from anions to cations, so they compare only between sites with like neighbours, and to about 0.03 electron. In our tests an imbalance of under 0.2 electron followed the gradient poorly.", "At Ag1, Ag2, Ag3, Ag4 and Ga, a coarser mesh of k-points may change the gradient by up to a quarter, or by 0.04 × 10²¹ V/m² where it is small."]}, "run_times": {"this_property": ["r²SCAN single point with electric field gradients, 2 runs (12 atoms): 32 s (504 k-points) and 56 s (990 k-points) on 16 vCPUs (Intel Xeon).", "r²SCAN single point (12 atoms, 504 k-points): 32 s on 16 vCPUs (AMD EPYC).", "Together these used 32 vCPU-minutes."]}}